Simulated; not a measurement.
{"step": "N–H + H on an anion → bare N + H₂, in a cell of charge +1", "site": "a dangling bond on N, backed by two Si and one Ga", "place": "1.5 Å into the amorphous Si₃N₄ from interface 1, the metal face, (0001), of Al₀.₂₅Ga₀.₇₅N under Si₃N₄", "stack": "Si₃N₄ on the polar faces of Al₀.₂₅Ga₀.₇₅N", "series": ["the step X–H + H on an anion → bare X + H₂, in a cell of charge +1 (X is the site's own atom), at the dangling bonds in a stack of Si₃N₄ on the polar faces of Al₀.₂₅Ga₀.₇₅N", "X–H + H on an anion → bare X + H₂, in a cell of charge +1 (X is the site's own atom), at the dangling bond that H156 leaves in a stack of Si₃N₄ on the polar faces of Al₀.₂₅Ga₀.₇₅N, and in stacks of the same bonding, by the channel's share of Al"], "model": "The clean cell has 292 atoms and is 11.5 × 11.5 Å in the plane. It repeats 12 Å of Al₀.₂₅Ga₀.₇₅N and 11 Å of amorphous Si₃N₄, with no vacuum. In the plane the Al₀.₂₅Ga₀.₇₅N has r²SCAN's lattice constant of GaN (a = 3.184 Å). About a quarter of each plane's cations are Al, at random, but its band edges are an ordered alloy's. The film is one small network of about 3.0 g/cm³, which stands in for the glass. 10% of its atoms are H, which its band edges and permittivity leave out. Interface 1 has ten Ga–N and three Al–N bonds to the film. Interface 2 has seven N–Si bonds to the film, with three threefold N atoms left unbonded to it. Both faces' bonding was chosen by counting electrons, to fill every bond and to offset the crystal's polarisation. In r²SCAN the highest filled level, which lies mostly on N in the film, is 0.5 eV over the channel's valence edge. The cell has one twofold N atom, five fourfold N atoms and one fivefold Si atom. The cell has the bonds of a model of Si₃N₄ on the polar faces of GaN. That is one of 48 networks that were annealed by switching bonds under a model of springs, with 21 H atoms on chosen sorts of site. The learned potential PET-MAD relaxed the lowest, and r²SCAN chose among eight for a low energy, a clean gap, a small field in the channel and a usual density. The cell was aged until 47 anneals and pushes with PET-MAD proposed nothing that r²SCAN put 0.01 eV lower. r²SCAN then relaxed its atoms and its period. A real interface has many local structures, and this is only one.", "method": "Plane-wave PAW DFT in our DFT code, with waves that fade out about a cutoff of 510 eV and end at 561, the one k-point (¼, ¼, ¼) and 0.01 eV of Gaussian smearing. A model of springs sketched routes for this step, with its possible partners and the sides from which they meet. A learned potential followed those, and proposed 2 routes. The meta-GGA r²SCAN took a single point at each one's top, and relaxed the ends of each, with all atoms free in a fixed lattice. It ran a climbing-image nudged elastic band of five inner images on 1 of them. The values in the screened hybrid HSE06 and the double range-separated hybrid HISS are single points on r²SCAN's structures. A charge's periodic images are removed by this study's own solution of Komsa and Pasquarello's model for layered dielectrics. A band edge is the bulk's in the same functional, lined up by the potential in its layer. Every functional's start, top and end were solved with a search for lower electronic states. This is one step at one site of one model, and another mechanism can be lower. The energies have no vibrations, tunnelling or temperature.", "known_errors": "Against 10 measured activation energies of H₂'s reaction with dangling bonds and of the H's loss, with zero-point terms, HSE06 was 0.35 eV off on average (16% of their size). That missed our marks, but beat predicting no change between like cases. The others' mean misses were: HISS 0.36 eV (17%), r²SCAN 0.39 eV (18%). At the Si and Ge of a channel, its barriers counted from H₂ in the gas were on average 0.33 eV too low (21%), and its energies to free an H atom 0.48 eV too high (18%). Some of the measured barriers count from H₂ dissolved in the oxide, which could move that first error by 0.1 eV (6%) either way. Those are all in Si, SiGe, SiC or SiO₂, and no other material's, passivant's or step's energy was checked. This stack's HSE06 barrier for holes from Al₀.₂₅Ga₀.₇₅N into amorphous Si₃N₄, at its (0001) face, is 0.83 eV (19% of the latter layer's calculated gap) under one laboratory's measurement. This stack's HSE06 barrier for electrons from Al₀.₂₅Ga₀.₇₅N into amorphous Si₃N₄, at its (0001) face, is 0.70 eV (94%) over one laboratory's measurement. At the nitride's K centre (a dangling bond on Si with three N behind it), HSE06 had the neutral's spin on that Si, as measured, at 6 of 6 sites, and the measured negative U at 2 of 6 sites (with no value at 1). The mean of its two levels was 1.22 eV too low (27% of the gap). This is no independent check. In 162 cases drawn at random, a wider search from another seed found a top over 0.1 eV lower in r²SCAN for 11, by up to 1.05 eV (65% of its barrier). In 124 cases, VASP's r²SCAN barrier on the same structures differed by 0.01 eV on average (0.9%).", "notes": ["In r²SCAN the path passes a well of at least 0.29 eV, so it is more than one step, and only one of its tops was climbed.", "The hybrids' values are single points on r²SCAN's path.", "In HSE06 and r²SCAN the top has a hole in the stack's own bands, or on atoms further from the site. Its energy then may depend on this thin cell, so no barrier or reaction energy uses it.", "In HSE06 the end has a hole in the stack's own bands, or on atoms further from the site. Its energy then may depend on this thin cell, so no barrier or reaction energy uses it.", "In HISS the top has spin or a change of bonds elsewhere in the stack. Its energy then depends on this thin cell, so no barrier or reaction energy uses it.", "In HISS the end has spin or a change of bonds elsewhere in the stack. Its energy then depends on this thin cell, so no barrier or reaction energy uses it.", "In r²SCAN the end has two holes in the stack's own bands, or on atoms further from the site. Its energy then may depend on this thin cell, so no barrier or reaction energy uses it."], "conventions": "The reaction energy is the end's less the start's. Each is this route's own local minimum, with the reactants or the products side by side, and their lowest form can lie well under it. Atoms keep their numbers in the clean stack, but for added ones and the site's own H, which follow those, and z runs across the layers. Each near atom is given in one periodic image, so a bond may cross the cell's edge. An IAO charge is an atom's charge in our DFT code's intrinsic atomic orbitals. This thin cell's gap is wider than the bulk's, so it can hold a carrier on atoms that it would leave in a thick layer.", "bonds_in_r²SCAN": {"broken": ["N155–H293", "N238–H294"], "formed": ["H293–H294"]}, "paths": {"r²SCAN": {"note": "These energies are of the electronic state that the band followed. With the atoms unmoved, the search for lower states lowered the top by 0.23 eV and the end by 0.14 eV. Only the start, top and end were searched.", "distance_along_it_angstrom": [0.0, 1.23, 3.67, 6.66, 8.98, 11.1, 12.82], "uncorrected_energy_eV": [0.0, 0.56, 0.99, 0.7, 0.9, 4.74, 4.06], "lengths_angstrom": {"N155–H293": [1.05, 2.05, 2.08, 1.98, 2.12, 2.42, 3.01], "N238–H294": [1.02, 1.1, 2.77, 2.8, 3.94, 3.71, 4.82], "N289–H294": [2.24, 1.68, 1.02, 1.02, 1.02, 2.0, 2.51], "H293–H294": [3.04, 3.51, 4.25, 1.77, 2.99, 0.89, 0.74]}}}, "hydrogen's_vibrations_in_r²SCAN": {"moving_atoms_with_all_others_held": ["H293", "H294"], "harmonic_modes_per_cm": {"start": [872, 955, 1102, 1128, 2801, 3353], "top": ["791i", 522, 657, 1090, 1163, 1893], "end": [369, 443, 509, 661, 771, 4346]}, "zero_point_energy_to_add_eV": {"barrier": {"H": -0.303, "D": -0.214}, "reverse_barrier": {"H": -0.11, "D": -0.078}, "reaction_energy": {"H": -0.193, "D": -0.136}}}, "electrons_in_HSE06": {"gap of Al₀.₂₅Ga₀.₇₅N, eV": 3.72, "start": {"iao_charges": {"H293": 0.32, "H294": 0.28, "N155": -0.92, "N289": -1.11}}, "top": {"iao_charges": {"H293": 0.17, "H294": -0.06, "N155": -1.01, "N289": -0.94}, "hirshfeld_spins": {"N261": 0.31, "N289": 0.31, "N242": 0.18, "H294": 0.16}}, "end": {"iao_charges": {"H293": 0.0, "H294": 0.02, "N155": -1.0, "N289": -1.11}, "hirshfeld_spins": {"N261": 0.4, "N5": 0.28, "N281": 0.21, "N272": 0.18}}}, "ends_in_r²SCAN": {"start": [{"atom": "H293", "bonds_angstrom": {"N155": 1.048}}, {"atom": "H294", "bonds_angstrom": {"N238": 1.017}}, {"atom": "N155", "bonds_angstrom": {"H293": 1.048, "Si215": 1.776, "Si231": 1.907, "Ga150": 2.203}, "bond_angles_degrees": [81.7, 102.3, 106.3, 112.4, 126.4, 126.4]}, {"atom": "N289", "bonds_angstrom": {"Si215": 1.695, "Si202": 1.736, "Si217": 1.819}, "bond_angles_degrees": [107.9, 110.6, 141.5]}], "end": [{"atom": "H293", "bonds_angstrom": {"H294": 0.743}}, {"atom": "H294", "bonds_angstrom": {"H293": 0.743}}, {"atom": "N155", "bonds_angstrom": {"Si215": 1.717, "Si231": 1.773, "Ga150": 1.974}, "bond_angles_degrees": [87.8, 128.6, 130.7]}, {"atom": "N289", "bonds_angstrom": {"Si215": 1.715, "Si202": 1.731, "Si217": 1.765}, "bond_angles_degrees": [112.7, 113.4, 133.8]}]}, "near_atoms_in_r²SCAN_angstrom": {"start": {"H294": [-1.52, -1.33, -2.22], "H293": [0.83, 0.51, -1.62], "N289": [-1.89, -0.34, -0.25], "N242": [2.17, 0.14, -0.47], "Si215": [-1.53, 0.78, -1.46], "Si202": [-1.45, -1.92, 0.32], "N155": [0.08, 0.99, -2.18], "N262": [-0.03, -2.65, -0.3], "Si228": [-1.12, -0.15, 2.74], "N247": [-1.41, -1.75, 2.01], "N278": [-1.71, 2.41, -0.86], "Si197": [2.62, -0.31, 1.15], "N280": [1.15, 2.81, -0.23], "Si231": [-0.11, 2.73, -1.43], "Si194": [2.44, 1.77, 0.13], "N255": [1.8, -1.59, 1.79], "N270": [-2.09, 1.06, 2.01], "N277": [2.4, 1.28, 1.85], "Si217": [-3.24, 0.34, 0.77], "N282": [0.49, 0.16, 3.35], "Si198": [-0.03, -3.15, -1.98], "N238": [-1.52, -2.28, -2.59], "H180": [-0.19, 3.1, 2.51], "N272": [-2.81, 0.94, -2.57], "N284": [-2.8, -2.85, -0.25], "Ga150": [0.66, 0.51, -4.25], "Si200": [-3.09, -2.96, -1.93], "H154": [-4.22, -0.91, -2.04], "Ga147": [-1.5, -1.94, -4.57]}, "top, those over 0.1 Å from the start": {"H294": [0.0, 0.0, 0.0], "H293": [0.83, -0.04, -0.33], "Si215": [-1.51, 0.66, -1.62], "N155": [0.01, 1.03, -2.34], "N278": [-1.68, 2.31, -0.89], "Si197": [2.71, -0.29, 1.24], "Si231": [-0.07, 2.6, -1.52], "N272": [-2.91, 0.93, -2.59], "Si200": [-3.0, -2.9, -1.98], "Ga147": [-1.5, -1.91, -4.46]}, "end, those over 0.1 Å from the start": {"H294": [-0.13, 0.89, 0.84], "H293": [0.26, 0.32, 0.58], "N289": [-1.99, -0.37, -0.3], "Si215": [-1.5, 0.65, -1.59], "N155": [0.0, 1.02, -2.34], "N278": [-1.65, 2.32, -0.84], "Si231": [-0.06, 2.6, -1.53], "Ga150": [0.63, 0.52, -4.14], "Si200": [-2.99, -2.89, -1.96], "Ga147": [-1.5, -1.91, -4.46]}}, "run_times": ["r²SCAN relaxation in our DFT code (292 atoms): 58 s on 16 vCPUs (AMD EPYC).", "r²SCAN single point with a search for lower states in our DFT code, 6 runs (291 to 293 atoms): 137 to 2,269 s each on 16 vCPUs (AMD EPYC, AMD EPYC 9755, AMD EPYC 9R45, Intel Xeon, Intel Xeon 6975P-C).", "sketches of the reaction's routes from a model of springs: 3 s on 2 vCPUs (AMD EPYC).", "searches for saddles and their ends with a learned potential, and not DFT (293 atoms): 178 s on one shared H100.", "r²SCAN single point in our DFT code, 2 runs (293 atoms): 184 to 188 s each on 16 vCPUs (Intel Xeon).", "r²SCAN relaxation of a reaction's end in our DFT code, 5 runs (291 to 293 atoms): 90 to 524 s each on 16 vCPUs (AMD EPYC, AMD EPYC 9R45, Intel Xeon 6975P-C).", "r²SCAN elastic band in our DFT code (293 atoms): 3,938 s on 16 vCPUs (AMD EPYC 9755).", "HSE06 single point with a search for lower states in our DFT code, 5 runs (291 to 293 atoms): 631 to 13,648 s each on 32 vCPUs (AMD EPYC, AMD EPYC 9755, Intel Xeon).", "HSE06 single point with a search for lower states in our DFT code (292 atoms): 33 s on one H200.", "HISS single point with a search for lower states in our DFT code, 5 runs (291 to 293 atoms): 1,279 to 8,748 s each on 32 vCPUs (AMD EPYC 9755, Intel Xeon).", "HISS single point with a search for lower states in our DFT code (292 atoms): 67 s on one H200.", "r²SCAN displacements of hydrogen in our DFT code, 3 runs (293 atoms): 470 to 861 s each on 16 vCPUs (Intel Xeon)."]}